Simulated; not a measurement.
{"formula": "YScIr", "space_group": "P-62m", "property": "Mössbauer parameters", "of": {"nucleus": "193Ir"}, "method": {"name": "r²SCAN", "program": "dft", "known_error": "These runs use's own PAW data, which differ from the ground state's."}, "notes": ["Spin–orbit coupling is left out, which can move the gradients at and beside Ir. In our tests it moved some heavy elements' by next to nothing, and Bi's in Bi₂Se₃ by over half."], "caution": "The crystal's structure or ground state is in some doubt; see the notes after the results.", "values": {"sites": {"Ir1": {"isomer_shift_mm_per_s": 2.18, "quadrupole_splitting_mm_per_s": -2.28, "Vzz_1e21_V_per_m2": -14.8, "asymmetry": 0, "Vzz_axis": "along c"}, "Ir2": {"isomer_shift_mm_per_s": 2.45, "quadrupole_splitting_mm_per_s": -2.16, "Vzz_1e21_V_per_m2": -14.0, "asymmetry": 0, "Vzz_axis": "along c"}}, "mean_isomer_shift_mm_per_s": 2.36}, "structure": {"cell": {"a": 7.12, "c": 4.46}, "sites": [["Y", "3f", 0.4142, 0, 0], ["Sc", "3g", 0.7468, 0, 0.5], ["Ir", "1a", 0, 0, 0], ["Ir", "2d", "1/3", "2/3", 0.5]], "relaxed_in": "r²SCAN", "starting_structure": "a calculated one from the Alexandria database"}, "ground_state": {"method": "r²SCAN", "program": "dft", "energy_above_hull_meV_per_atom": 37, "magnetic_order": "none"}, "notes_on_the_results": {"notes": ["The parameters are for atoms at rest. Velocities are for the γ ray of 73 keV. The splitting has the sign of eQVzz, for the ground level's tabulated quadrupole moment Q of +751 mb (Stone, IAEA, INDC(NDS)-0833, 2021). A site's number counts its element's sites in the structure's order.", "By Löwdin's projections in the DFT code, Ir1's d orbitals hold 8.13 electrons, and dxy + dx²−y² − (dxz + dyz)/2 − dz² is +0.04, with z along the axis of Vzz; Ir2's d orbitals hold 8.21 electrons, and dxy + dx²−y² − (dxz + dyz)/2 − dz² is +0.03, with z along the axis of Vzz. These counts move charge from anions to cations, so they compare only between sites with like neighbours, and to about 0.03 electron. A positive imbalance makes Vzz more positive, but uneven p orbitals, which aren't counted, often outweigh it.", "The isomer shift is against Ir metal, from the density at the nucleus by a straight line that is fitted to the measured shifts of 7 sites. So few sites make the known error itself unsure, and five of them are complex ions, which we calculated in salts of our own choice.", "The remaining notes are on the crystal's structure and ground state.", "The crystal lies 37 meV per atom above another structure of this formula, one built by analogy with a form of CeIrAl, in space group Pnma."]}, "run_times": {"this_property": ["r²SCAN single point with electric field gradients (9 atoms, 2,592 k-points): 2.6 min on 4 vCPUs (Intel Xeon).", "r²SCAN single point with electric field gradients on a coarser k-mesh as a check (9 atoms, 1,134 k-points): 78 s on 4 vCPUs (Intel Xeon).", "r²SCAN single point (9 atoms, 539 k-points): 21 s on 4 vCPUs (AMD EPYC).", "Together these used 17 vCPU-minutes."]}}